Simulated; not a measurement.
{"formula": "Ca2Rh2B", "space_group": "C2/c", "property": "Bader charges", "method": {"name": "r²SCAN, with Bader's analysis of the density", "program": "our DFT code", "known_error": "In our tests on over 100 crystals, our DFT code's and VASP's mean charges of an element differed by 0.01 e in the median, and by about 0.3 e at most, in perchlorates, where our DFT code's match a calculation with all the electrons."}, "notes": ["A Bader charge is not an oxidation state: in a salt it's usually smaller, and in an alloy it also counts how the atoms share the space.", "Our own script averages the atoms' charges, and gives any maximum of the density on a bond between two like atoms of a non-metal or metalloid to those atoms.", "Electrons between the atoms, as in an electride, count as an atom's unless the density has a maximum there."], "values": {"mean_charges_e": {"Ca": 1.28, "Rh": -1.25, "B": -0.06}, "mean_basin_volumes_Å3": {"Ca": 14.2, "Rh": 26.2, "B": 10.3}}, "structure": {"cell": {"a": 10.467, "b": 5.711, "c": 6.213, "beta": 100.98}, "sites": [["Ca", "8f", 0.1408, 0.1318, 0.1183], ["Rh", "8f", 0.1187, 0.3833, 0.5217], ["B", "4e", 0, 0.541, 0.25]], "relaxed_in": "r²SCAN", "starting_structure": "a calculated one from the Alexandria database"}, "ground_state": {"method": "r²SCAN", "program": "our DFT code", "energy_above_hull_meV_per_atom": 54, "magnetic_order": "none"}, "run_times": {"this_property": ["Our DFT code, r²SCAN single point with Bader charges (10 atoms, 540 k-points): 19 s on 16 vCPUs (AMD EPYC)."]}}